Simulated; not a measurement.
{"title": "On fluorinated α-Al₂O₃(0001), with 15.3 F per nm², BCl₃ hands one Cl to one Al atom that has 2 already, and leaves with one of the surface's halogen atoms", "sort": "barrier of a ligand exchange", "process": "A model of a step in thermal atomic layer etching. Materials and reagents are varied systematically, so this pair needn't be a known or workable etch.", "equation": "F* + BCl₃ → Cl* + BFCl₂", "notation": "A star marks what is bound to the surface. Each gas is the one written molecule, though some would condense or form dimers, as those of Al and Ga do strongly.", "surface": "fluorinated α-Al₂O₃(0001), with 15.3 F per nm². The reacting atom is one of the top Al atoms, chosen for its bonds to F. Before any exchange it has 3 O and 3 F as neighbours, of which no F is terminal. Only paths that hand the ligand to that atom were searched. It already carries 2 Cl in place of as many of the surface's F, in the lowest form that a search with the potential and DFT's relaxations found. That state may be metastable, since the learned potential met a form 0.20 eV below its own lowest, in which a ligand was no longer bonded to the reacting atom, and which DFT didn't calculate.", "series": [{"series": "On fluorides and fluorinated surfaces, BCl₃ hands one Cl to a metal atom that has 2 already, and leaves with one of the surface's halogen atoms", "what_changes": "the surface", "here": "fluorinated α-Al₂O₃(0001), with 15.3 F per nm²"}, {"series": "On fluorinated α-Al₂O₃(0001), with 15.3 F per nm², a reagent hands one Cl to one Al atom that has 2 already, and leaves with one of the surface's halogen atoms", "what_changes": "the reagent", "here": "BCl₃"}, {"series": "On fluorinated α-Al₂O₃(0001), with 15.3 F per nm², BCl₃ hands one Cl after another to one Al atom", "what_changes": "the number that the atom has already", "here": 2}], "method": {"slab": "The slab was cut from the bulk crystal, with 4 Al–O₃–Al layers, of which the lowest is held. Each outer Al and its three O were replaced by three F. Its back has the same ending, which is held too. For this record DFT relaxed all but the 28 held atoms of the slab's 126 (Al₄₂O₄₂Cl₂F₄₀), in a periodic cell of 12.58 by 12.58 Å at 120° (1.37 nm²) that is 25 Å high.", "dft": "Plane-wave PAW DFT, with a cutoff of 570 eV (around which the plane waves fade out), the Γ point alone, Gaussian smearing of 0.02 eV and a dipole correction. Each gas is one molecule in a box, at the same cutoff. Structures were converged on r²SCAN+rVV10's own forces, to 0.03 eV/Å unless a doubt says otherwise, by our optimiser, in which a learned potential only chooses the next point. Each energy is then a single point with a search for lower electronic states, magnetic ones included. The values in HSE06-D3(BJ), rev-vdW-DF2, RPBE and ωB97M-V are such single points on r²SCAN+rVV10's structures, and not those methods' own minima or saddles. RPBE has no dispersion term, so can put a state that dispersion binds, as it does a large adsorbed molecule, far too high.", "search": "Paths were searched with the potential PET-MAD (PET-MAD-S 1.6, learned from r²SCAN without spin), with D3(BJ) added. From 48 choices of reacting atoms it relaxed 218 poses with the bonds half made, tried to climb from 39 of them to saddles, and drove the bonds from 20 other starts, and found 36 paths, repeats included. The choices were of these sorts: B goes to a bridging F of the same Al atom; B goes to a bridging F that isn't bonded to that Al atom. 7 of the lowest paths were then tried in DFT. The record gives one that runs downhill from the gas if there is one, and otherwise the lowest, preferring those without side reactions. Each saddle has a negative curvature in DFT, and was followed down on both sides. A lower path, or another reaction altogether, may exist. Any barrier between the gas and the path's start wasn't searched for in DFT. Where a path's products lie above its saddle, it was ranked mostly by their energy in the potential. The potential also searched for deeper bound states, from about 30 starts in which the ligand had already passed. By the potential, none was deep enough for its rise to the products to exceed the path's largest.", "zero_point_terms": "They are harmonic, from the vibrations of 12 atoms at and around the reacting bonds, with all the others held.", "warnings": "The optimiser's points go through the program's interface for dynamics, which can warn of a trajectory's energy whenever the search jumps to an unrelated structure. A real change of electronic state at a given structure shows against its single point, and is then listed as a doubt."}, "known_errors": ["This sort missed our check against the temperatures at which chlorosilanes begin to exchange Cl for F on fluoride powders, which tests only an order. Over 14 cases, the path's highest point over the free reagent in r²SCAN+rVV10 put 16 of 22 like pairs (73%) in the measured order, where the mark was 75% and chance gives 50%. No other reagent or sort of surface was tested. Si(CH₃)₄, which doesn't react, lay above SiCl₄ on 5 of the 5 fluorides that have both values, where the mark was 5 of 6. No single step's measured barrier was found.", "A search with twice the effort and another seed led DFT to a highest saddle or a product over 0.1 eV lower in 8 of 28 repeated cases (by up to 1.19 eV), and to another sort of outcome in 3. On bare oxides alone, it found a lower one in 4 of 7. A finer k-mesh changed 14 cases' energies by 0.003 eV on average (0.4% of their mean size), and by at most 0.01.", "Molecules and crystals passed our check of the changes between like cases, against measured or tabulated enthalpies, which include the vibrations that these energies lack. r²SCAN+rVV10's mean errors, with their shares of the enthalpies' mean size, were 0.17 eV (5%) for 19 sublimations of halides, 0.10 eV (9%) for 13 gaseous dimers and adducts, 0.31 eV (33%) for 9 gas reactions that each exchange two to four F for Cl (half of it from InF₃ alone) and 0.33 eV (35%) for 4 reactions that form gaseous acetylacetonates. In the first two groups its values mostly lie above the enthalpies. On r²SCAN+rVV10's structures the four shares were 4, 8, 50 and 52% in HSE06-D3(BJ); 11, 10, 39 and 46% in rev-vdW-DF2; 43, 42, 41 and 53% in RPBE; 4, 5, 35 and 24% in ωB97M-V.", "Energies are electronic ones, extrapolated to no smearing, with no zero-point, thermal or entropy terms and no spin–orbit coupling. They hold for this slab and coverage, and the slab's size wasn't varied for this case."], "doubts": ["Its metal atoms are sixfold, under a closed layer of bridging F, so it's probably far less reactive than a rough fluorinated surface.", "Some of these results are doubtful; see the notes after them."], "reacting_bonds": {"site_and_mechanism": "B goes to a bridging F of the same Al atom", "bonds_to_form": ["Cl129–Al104", "B127–F115"], "bonds_to_break": ["B127–Cl129"], "bonds_free_to_break_or_stay": ["F115–Al104"]}, "outcome": "Two saddles were found on the path.", "values": [{"quantity": "barrier", "definition": "The energy of saddle 2 less that of the path's start. It's the path's largest rise from a minimum to a later saddle. Each method takes its own largest such value, among the sound states that it calculated, so in rev-vdW-DF2 and RPBE it's from the path's start to saddle 1.", "eV": {"r²SCAN+rVV10": 2.07, "HSE06-D3(BJ)": 2.13, "rev-vdW-DF2": 1.76, "RPBE": 1.4, "ωB97M-V": 2.11}, "agreement": "The slab's 4 methods with dispersion span 0.37 eV, or 18% of r²SCAN+rVV10's value.", "zero_point_term_to_add_eV": {"r²SCAN+rVV10": -0.05}}, {"quantity": "saddle's energy from the gas", "definition": "The energy of saddle 2 less that of the reactants apart. It's negative where the saddle lies below the gas's level. Each method takes its own largest such value, among the sound states that it calculated, so in rev-vdW-DF2 and RPBE it's from the reactants apart to saddle 1.", "eV": {"r²SCAN+rVV10": 1.74, "HSE06-D3(BJ)": 1.71, "rev-vdW-DF2": 1.48, "RPBE": 1.6, "ωB97M-V": 1.75}, "agreement": "The slab's 4 methods with dispersion agree on the sign, and span 0.27 eV, or 16% of r²SCAN+rVV10's value. RPBE, without dispersion, has the same sign as r²SCAN+rVV10.", "zero_point_term_to_add_eV": {"r²SCAN+rVV10": -0.04}}, {"quantity": "reverse barrier", "definition": "The energy of saddle 2 less that of the path's end. It's the largest such rise on the way back from the path's end. Each method takes its own largest such value, among the sound states that it calculated, so in rev-vdW-DF2 and RPBE it's from the path's end to saddle 1.", "eV": {"r²SCAN+rVV10": 0.54, "HSE06-D3(BJ)": 0.54, "rev-vdW-DF2": 0.66, "RPBE": 1.57, "ωB97M-V": 0.62}, "agreement": "The slab's 4 methods with dispersion span 0.12 eV, or 22% of r²SCAN+rVV10's value.", "zero_point_term_to_add_eV": {"r²SCAN+rVV10": -0.03}}, {"quantity": "largest rise", "definition": "Each method's own largest rise from one state to a later one, between the reactants and the products, among the states that it calculated. In r²SCAN+rVV10 it's from the path's start to saddle 2.", "eV": {"r²SCAN+rVV10": 2.07, "HSE06-D3(BJ)": 2.13, "rev-vdW-DF2": 1.76, "RPBE": 1.6, "ωB97M-V": 2.11}, "agreement": "The slab's 4 methods with dispersion span 0.37 eV, or 18% of r²SCAN+rVV10's value.", "zero_point_term_to_add_eV": {"r²SCAN+rVV10": -0.05}}, {"quantity": "adsorption energy", "definition": "The energy of the path's start less that of the reactants apart. It's negative where the gas binds, before it reacts. Only places near the reacting sites were searched.", "eV": {"r²SCAN+rVV10": -0.33, "HSE06-D3(BJ)": -0.42, "rev-vdW-DF2": -0.29, "RPBE": 0.2, "ωB97M-V": -0.36}, "agreement": "The slab's 4 methods with dispersion agree on the sign, and span 0.13 eV, or 39% of r²SCAN+rVV10's value. RPBE, without dispersion, has the opposite sign to r²SCAN+rVV10.", "zero_point_term_to_add_eV": {"r²SCAN+rVV10": 0.01}}, {"quantity": "reaction energy", "definition": "The energy of the products apart less that of the reactants apart. It's negative where the step releases energy. The surface after was relaxed from this path's end, and may not be in its lowest form.", "eV": {"r²SCAN+rVV10": 1.32, "HSE06-D3(BJ)": 1.25, "rev-vdW-DF2": 0.91, "RPBE": -0.16, "ωB97M-V": 1.25}, "agreement": "The slab's 4 methods with dispersion agree on the sign, and span 0.41 eV, or 31% of r²SCAN+rVV10's value. RPBE, without dispersion, has the opposite sign to r²SCAN+rVV10.", "zero_point_term_to_add_eV": {"r²SCAN+rVV10": -0.02}}, {"quantity": "reaction energy before anything leaves", "definition": "The energy of the path's end less that of the reactants apart.", "eV": {"r²SCAN+rVV10": 1.2, "HSE06-D3(BJ)": 1.17, "rev-vdW-DF2": 0.82, "RPBE": 0.03, "ωB97M-V": 1.13}, "agreement": "The slab's 4 methods with dispersion agree on the sign, and span 0.38 eV, or 32% of r²SCAN+rVV10's value.", "zero_point_term_to_add_eV": {"r²SCAN+rVV10": -0.02}}, {"quantity": "desorption energy of what leaves", "definition": "The energy of the products apart less that of the path's end. It includes the surface's relaxation afterwards, and no barrier to it was searched for.", "eV": {"r²SCAN+rVV10": 0.12, "HSE06-D3(BJ)": 0.07, "rev-vdW-DF2": 0.1, "RPBE": -0.19, "ωB97M-V": 0.12}, "agreement": "The slab's 4 methods with dispersion agree on the sign, and span 0.05 eV, or 42% of r²SCAN+rVV10's value. RPBE, without dispersion, has the opposite sign to r²SCAN+rVV10.", "zero_point_term_to_add_eV": {"r²SCAN+rVV10": 0.0}}, {"quantity": "reaction energy once the surface has settled", "definition": "The same equation's energy, with the surface after in the lowest form that a separate search found for the ligand on that atom. It was relaxed by DFT, at a cutoff of 570 eV throughout, and no path to it was calculated. This record's doubts don't cover that form. r²SCAN+rVV10 chose that product, and in RPBE the path's own is lower.", "eV": {"r²SCAN+rVV10": 0.83, "rev-vdW-DF2": 0.8, "RPBE": 1.05, "HSE06-D3(BJ)": 0.66, "ωB97M-V": 0.72}, "agreement": "The slab's 4 methods with dispersion agree on the sign, and span 0.17 eV, or 20% of r²SCAN+rVV10's value. RPBE, without dispersion, has the same sign as r²SCAN+rVV10."}], "rate_constants": {"about": "log₁₀ of rates in s⁻¹ over one saddle at one site, by harmonic transition-state theory. Each takes its method's energies, and r²SCAN+rVV10's quantum vibrations of the atoms that the zero-point terms cover, with those under 50 cm⁻¹ raised to that. The spread is that of the methods with dispersion. It isn't the whole error, since tunnelling, other paths, anharmonic motion and the other atoms' entropy are left out. None is given where a barrier is too low for the theory, or from a molecule that the method binds by under 3kT. They haven't been checked against measurements, and aren't rates of growth or etching.", "tables": [{"of": "From the gas over saddle 2. It's for a free site and an ideal gas at 1 Torr, and holds while adsorbed molecules mostly desorb again. None is given where they would mostly fill the site. In rev-vdW-DF2 and RPBE another of the path's rises is larger, so there the step can be slower than this.", "rates": [{"celsius": 150, "log10_per_second": {"r²SCAN+rVV10": -17.1, "HSE06-D3(BJ)": -16.8, "rev-vdW-DF2": -12.0, "RPBE": -3.6, "ωB97M-V": -17.2}, "spread_in_decades": 5.2}, {"celsius": 250, "log10_per_second": {"r²SCAN+rVV10": -13.0, "HSE06-D3(BJ)": -12.7, "rev-vdW-DF2": -8.9, "RPBE": -2.1, "ωB97M-V": -13.1}, "spread_in_decades": 4.2}, {"celsius": 350, "log10_per_second": {"r²SCAN+rVV10": -10.1, "HSE06-D3(BJ)": -9.9, "rev-vdW-DF2": -6.7, "RPBE": -1.0, "ωB97M-V": -10.2}, "spread_in_decades": 3.5}]}, {"of": "From the path's start over saddle 2. The molecule can desorb instead, so this doesn't rank gases by how readily they react. In rev-vdW-DF2 another of the path's rises is larger, so there the step can be slower than this.", "rates": [{"celsius": 150, "log10_per_second": {"r²SCAN+rVV10": -9.8, "HSE06-D3(BJ)": -10.6, "rev-vdW-DF2": -4.3, "RPBE": null, "ωB97M-V": -10.3}, "spread_in_decades": 6.3}, {"celsius": 250, "log10_per_second": {"r²SCAN+rVV10": -5.1, "HSE06-D3(BJ)": -5.7, "rev-vdW-DF2": -0.6, "RPBE": null, "ωB97M-V": -5.5}, "spread_in_decades": 5.1}, {"celsius": 350, "log10_per_second": {"r²SCAN+rVV10": -1.9, "HSE06-D3(BJ)": -2.5, "rev-vdW-DF2": 1.8, "RPBE": null, "ωB97M-V": -2.3}, "spread_in_decades": 4.3}]}, {"of": "Backwards from the path's end over saddle 2. The molecule can desorb instead, so this doesn't rank gases by how readily they react.", "rates": [{"celsius": 150, "log10_per_second": {"r²SCAN+rVV10": 5.9, "HSE06-D3(BJ)": null, "rev-vdW-DF2": null, "RPBE": null, "ωB97M-V": 5.0}}]}]}, "states": {"about": "All of these are r²SCAN+rVV10's, unless a key names another method. An atom's number is its place in the cell, and a bonded neighbour is any atom within about 1.3 times the sum of the covalent radii, which at a saddle can be a mere contact. Energies count from the surface before the step, with any arriving gas far away. An imaginary wavenumber is from DFT's curvature along a direction that the optimiser's model gave, so its size is a lower limit. Stiff vibrations are the harmonic ones above 1300 cm⁻¹, of the atoms around the reacting bonds alone. A slab's gap and edges are those of the whole thin slab at its k-points, surface states and underside included, so they aren't the material's own. Where a molecule has no bound empty level, its LUMO is a state of its box. The dipole is the whole cell's, and is positive where its positive end is on top.", "in_order": [{"state": "the surface before the step", "is": "a minimum", "lengths_Å": {"F115–Al104": 1.77}, "bonded_neighbours_Å": {"Al104": "F115 1.77, O79 1.93, O74 1.93, O73 1.94, Cl126 2.20, Cl125 2.21", "F115": "Al104 1.77, Al96 1.82"}, "bader_charges_e": {"Al104": 2.57, "F115": -0.9}, "gap_eV": {"r²SCAN+rVV10": 6.73, "HSE06-D3(BJ)": 7.54}, "band_edges_from_the_vacuum_eV": {"r²SCAN+rVV10": {"highest_filled": -8.36, "lowest_empty": -1.63}, "HSE06-D3(BJ)": {"highest_filled": -9.05, "lowest_empty": -1.5}}, "dipole_e_Å": -0.07}, {"state": "the arriving gas", "is": "a molecule of BCl₃", "lengths_Å": {"B127–Cl129": 1.74}, "bonded_neighbours_Å": {"B127": "Cl128 1.74, Cl129 1.74, Cl130 1.74", "Cl129": "B127 1.74"}, "bader_charges_e": {"B127": 2.12, "Cl129": -0.71}, "homo_lumo_gap_eV": {"r²SCAN+rVV10": 5.6, "HSE06-D3(BJ)": 6.52}}, {"state": "the path's start", "is": "a minimum", "energy_eV": -0.33, "lengths_Å": {"Cl129–Al104": 4.41, "B127–F115": 3.34, "B127–Cl129": 1.74, "F115–Al104": 1.77}, "bonded_neighbours_Å": {"Al104": "F115 1.77, O79 1.93, O74 1.93, O73 1.95, Cl126 2.20, Cl125 2.21", "F115": "Al104 1.77, Al96 1.82", "B127": "Cl128 1.74, Cl129 1.74, Cl130 1.74", "Cl129": "B127 1.74"}, "bader_charges_e": {"Al104": 2.57, "F115": -0.9, "B127": 2.12, "Cl129": -0.7, "sum over the atoms from the gas": 0.02}, "gap_eV": {"r²SCAN+rVV10": 5.57, "HSE06-D3(BJ)": 6.52}, "dipole_e_Å": -0.07}, {"state": "saddle 1", "is": "a saddle", "energy_eV": 1.68, "lengths_Å": {"Cl129–Al104": 3.06, "B127–F115": 3.47, "B127–Cl129": 1.77, "F115–Al104": 1.67}, "angles_deg": {"B127–Cl129–Al104": 114, "F115–Al104–Cl129": 76, "Cl129–B127–F115": 64, "Al104–F115–B127": 100}, "imaginary_wavenumber_per_cm": 149, "bonded_neighbours_Å": {"Al104": "F115 1.67, Cl125 2.05, Cl126 2.07", "F115": "Al104 1.67, Al96 1.92", "B127": "Cl128 1.73, Cl130 1.73, Cl129 1.77", "Cl129": "B127 1.77"}, "bader_charges_e": {"Al104": 2.5, "F115": -0.91, "B127": 2.12, "Cl129": -0.72}, "gap_eV": {"r²SCAN+rVV10": 5.39, "HSE06-D3(BJ)": 6.37}, "dipole_e_Å": 0.55, "other_bonds_since_the_reactants": "O73–Al104, O74–Al104, O79–Al104 and Al95–Cl125 parted"}, {"state": "intermediate 1", "is": "a minimum", "energy_eV": 1.15, "lengths_Å": {"Cl129–Al104": 2.4, "B127–F115": 3.83, "B127–Cl129": 1.83, "F115–Al104": 1.7}, "other_bonds_since_the_reactants": "O73–Al104, O74–Al104, O79–Al104, Al92–Cl126 and Al95–Cl125 parted"}, {"state": "saddle 2", "is": "a saddle", "energy_eV": 1.74, "lengths_Å": {"Cl129–Al104": 2.33, "B127–F115": 2.04, "B127–Cl129": 1.89, "F115–Al104": 1.71}, "angles_deg": {"B127–Cl129–Al104": 85, "F115–Al104–Cl129": 85, "Cl129–B127–F115": 89, "Al104–F115–B127": 100}, "imaginary_wavenumber_per_cm": 195, "bonded_neighbours_Å": {"Al104": "F115 1.71, Cl125 2.07, Cl126 2.08, Cl129 2.33", "F115": "Al104 1.71", "B127": "Cl128 1.72, Cl130 1.72, Cl129 1.89", "Cl129": "B127 1.89, Al104 2.33"}, "bader_charges_e": {"Al104": 2.5, "F115": -0.85, "B127": 2.12, "Cl129": -0.74}, "gap_eV": {"r²SCAN+rVV10": 5.65, "HSE06-D3(BJ)": 6.68}, "dipole_e_Å": 0.71, "other_bonds_since_the_reactants": "O73–Al104, O74–Al104, O79–Al104, Al92–Cl126, Al95–Cl125 and Al96–F115 parted"}, {"state": "the path's end", "is": "a minimum", "energy_eV": 1.2, "lengths_Å": {"Cl129–Al104": 2.08, "B127–F115": 1.39, "B127–Cl129": 3.83, "F115–Al104": 1.95}, "bonded_neighbours_Å": {"Al104": "F115 1.95, Cl125 2.08, Cl129 2.08, Cl126 2.12", "F115": "B127 1.39, Al104 1.95", "B127": "F115 1.39, Cl128 1.71, Cl130 1.71", "Cl129": "Al104 2.08"}, "bader_charges_e": {"Al104": 2.49, "F115": -0.9, "B127": 2.26, "Cl129": -0.82}, "gap_eV": {"r²SCAN+rVV10": 5.26, "HSE06-D3(BJ)": 6.22}, "dipole_e_Å": 0.37, "other_bonds_since_the_reactants": "O73–Al104, O74–Al104, O79–Al104, Al92–Cl126, Al95–Cl125 and Al96–F115 parted"}, {"state": "the surface after the step", "is": "a minimum", "lengths_Å": {"Cl129–Al104": 2.07}, "bonded_neighbours_Å": {"Al104": "F113 1.86, Cl129 2.07, Cl125 2.08, Cl126 2.18", "Cl129": "Al104 2.07"}, "bader_charges_e": {"Al104": 2.5, "Cl129": -0.81}, "gap_eV": {"r²SCAN+rVV10": 6.35, "HSE06-D3(BJ)": 7.16}, "band_edges_from_the_vacuum_eV": {"r²SCAN+rVV10": {"highest_filled": -8.41, "lowest_empty": -2.06}, "HSE06-D3(BJ)": {"highest_filled": -9.07, "lowest_empty": -1.9}}, "dipole_e_Å": -0.04, "other_bonds_since_the_reactants": "Al104–F113 formed, and O73–Al104, O74–Al104, O79–Al104 and Al95–Cl125 parted"}, {"state": "the leaving gas", "is": "a molecule of BCl₂F", "lengths_Å": {"B127–F115": 1.31}, "stiff_vibrations_per_cm": [1323], "bonded_neighbours_Å": {"F115": "B127 1.31", "B127": "F115 1.31, Cl130 1.74, Cl128 1.74"}, "bader_charges_e": {"F115": -0.84, "B127": 2.27}, "homo_lumo_gap_eV": {"r²SCAN+rVV10": 6.59, "HSE06-D3(BJ)": 7.53}}]}, "structures": {"about": "Positions in Å of the reacting groups and the atoms that hold them, with the vacuum along +z. The minima and saddles are r²SCAN+rVV10's. The slab is periodic in its plane, so two bonded atoms may be printed a cell apart.", "the path's start": "O73 1.12 0.94 10.33; O74 0.27 -1.45 10.26; O79 -1.38 0.50 10.30; Al96 -0.92 -2.63 11.15; Al104 -0.03 -0.05 11.56; F115 -1.16 -1.21 12.27; Cl125 1.64 -0.67 12.87; Cl126 -0.40 1.63 12.92; B127 -2.36 -1.67 15.35; Cl128 -3.05 -0.08 15.25; Cl129 -0.64 -1.87 15.52; Cl130 -3.40 -3.07 15.28", "saddle 1": "O73 1.18 0.98 10.26; O74 0.31 -1.49 10.33; O79 -1.44 0.51 10.24; Al96 -0.91 -2.60 11.07; Al104 0.07 -0.36 12.89; F115 -1.26 -1.25 12.40; Cl125 1.71 -1.05 13.91; Cl126 -0.25 1.67 13.14; B127 -3.11 -1.27 15.33; Cl128 -4.17 0.09 15.25; Cl129 -1.38 -1.01 15.51; Cl130 -3.71 -2.90 15.30", "saddle 2": "O73 1.16 1.00 10.23; O74 0.29 -1.51 10.23; O79 -1.45 0.51 10.23; Al96 -0.85 -2.61 10.99; Al104 -0.07 -0.27 14.58; F115 -1.39 -1.01 13.80; Cl125 1.71 -1.32 14.62; Cl126 -0.03 1.78 14.24; B127 -2.64 -1.28 15.40; Cl128 -3.84 -0.07 15.12; Cl129 -1.23 -0.74 16.54; Cl130 -2.92 -2.98 15.33", "the path's end": "O73 1.16 1.00 10.21; O74 0.29 -1.51 10.20; O79 -1.45 0.51 10.21; Al96 -0.84 -2.58 11.00; Al104 -0.74 -0.40 14.98; F115 -2.54 -0.98 14.50; Cl125 0.00 -2.15 15.84; Cl126 -0.06 0.02 13.02; B127 -3.76 -1.38 15.03; Cl128 -4.89 -0.15 15.37; Cl129 -1.21 1.23 16.19; Cl130 -3.95 -3.05 15.32"}, "notes_on_the_results": {"doubts": ["By the surface after the step, Al104 has lost 3 further bonds and risen 2.5 Å. So this path also pulls that atom from its site, and says little about the step at a more open one.", "DFT also converged a saddle 0.33 eV lower, on a proposed path that it didn't follow. That may belong to only a part of the step or lead to a poorer product, or the barrier may be that much lower.", "This path leaves the surface 0.49 eV above its lowest form, so its reaction energy, and any rise to its products, overstate what the exchange has to cost."]}, "run_times": ["search for low forms with the learned potential PET-MAD and D3(BJ), 3 runs (126 atoms): 1,216 to 1,419 s each on 16 vCPUs (AMD EPYC).", "r²SCAN+rVV10 relaxation, with the learned potential PET-MAD choosing the steps, 9 runs (126 to 130 atoms): 31 to 386 s each on 16 vCPUs (AMD EPYC, Intel Xeon).", "r²SCAN+rVV10 single point, with a search for lower electronic states, 14 runs (126 to 130 atoms): 44 to 156 s each on 16 vCPUs (AMD EPYC, AMD EPYC 9755, Intel Xeon).", "search for a molecule's low forms with the learned potential OrbMol-v2, 2 runs (4 atoms): 10 to 11 s each on 8 vCPUs (AMD EPYC).", "search for the step's paths with the learned potential PET-MAD and D3(BJ) (130 atoms): 8,011 s on 16 vCPUs (AMD EPYC).", "r²SCAN+rVV10 relaxation of a molecule in the DFT code, with the learned potential PET-MAD choosing the steps, 3 runs (4 atoms): 17 to 33 s each on 8 vCPUs (AMD EPYC, Intel Xeon).", "r²SCAN+rVV10 single point of a molecule in the DFT code, with a search for lower electronic states, 5 runs (4 atoms): 17 to 38 s each on 8 vCPUs (AMD EPYC, Intel Xeon).", "r²SCAN+rVV10 search for saddles and their ends in the DFT code, with the learned potential PET-MAD choosing the steps (130 atoms): 1,417 s on 16 vCPUs (AMD EPYC).", "rev-vdW-DF2 single point of a molecule in the DFT code, with a search for lower electronic states, 4 runs (4 atoms): 12 to 36 s each on 8 vCPUs (AMD EPYC, Intel Xeon).", "RPBE single point of a molecule in the DFT code, with a search for lower electronic states, 4 runs (4 atoms): 7 to 18 s each on 8 vCPUs (AMD EPYC, Intel Xeon).", "HSE06-D3(BJ) single point of a molecule in the DFT code, with a search for lower electronic states, 4 runs (4 atoms): 13 to 36 s each on 8 vCPUs (AMD EPYC, Intel Xeon).", "ωB97M-V single point of a molecule in the DFT code, with a search for lower electronic states, 4 runs (4 atoms): 33 to 93 s each on 8 vCPUs (AMD EPYC, Intel Xeon).", "rev-vdW-DF2 single point, with a search for lower electronic states, 4 runs (126 atoms): 33 to 66 s each on 16 vCPUs (AMD EPYC, Intel Xeon).", "RPBE single point, with a search for lower electronic states, 4 runs (126 atoms): 27 to 41 s each on 16 vCPUs (AMD EPYC, Intel Xeon).", "HSE06-D3(BJ) single point, with a search for lower electronic states (126 atoms): 332 s on 16 vCPUs (Intel Xeon).", "ωB97M-V single point, with a search for lower electronic states (126 atoms): 1,950 s on 16 vCPUs (Intel Xeon).", "rev-vdW-DF2 single points on 5 structures in the DFT code, with a search for lower electronic states (130 atoms): 258 s on 16 vCPUs (Intel Xeon).", "RPBE single points on 5 structures in the DFT code, with a search for lower electronic states (130 atoms): 390 s on 16 vCPUs (Intel Xeon).", "HSE06-D3(BJ) single points on 5 structures in the DFT code, with a search for lower electronic states (130 atoms): 1,623 s on 16 vCPUs (Intel Xeon).", "ωB97M-V single points on 5 structures in the DFT code, with a search for lower electronic states (130 atoms): 9,718 s on 16 vCPUs (Intel Xeon).", "r²SCAN+rVV10 force constants by finite differences in the DFT code, 6 runs (126 to 130 atoms): 334 to 2,235 s each on 16 vCPUs (AMD EPYC, Intel Xeon).", "r²SCAN+rVV10 force constants by finite differences in the DFT code, 2 runs (4 atoms): 57 to 100 s each on 8 vCPUs (AMD EPYC, Intel Xeon).", "search for bound states with the learned potential PET-MAD and D3(BJ) (130 atoms): 219 s on 16 vCPUs (AMD EPYC).", "HSE06-D3(BJ) single point, with a search for lower electronic states, 3 runs (126 atoms): 12 to 20 s each on one H200.", "ωB97M-V single point, with a search for lower electronic states, 3 runs (126 atoms): 25 to 30 s each on one H200.", "r²SCAN+rVV10 relaxation of a molecule in the DFT code, with the learned potential OrbMol-v2 choosing the steps, 2 runs (4 atoms): 14 to 22 s each on 16 vCPUs (AMD EPYC)."]}